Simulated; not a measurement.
{"formula": "Ag6Ge2O7", "space_group": "P2_1", "property": "orbital make-up of the electronic states", "method": {"name": "r²SCAN, with Löwdin's projections of the states", "program": "our DFT code", "known_error": "In our tests on 61 crystals, our DFT code and VASP agreed within 0.05 eV on a centre and 1 point on a share nine times in ten, but another choice of orbitals often changes a share by 10 to 60% of itself, and typically moves a centre by 0.1 eV, or by 0.3 for an early metal's d and 0.7 for a metal's p."}, "notes": ["Our DFT code projects the states on free atoms' orbitals, made orthogonal by Löwdin's method, and our own script averages over energy, so counts and shares are approximate.", "A shell's centre is the mean energy of the middle 80% of its filled states, over all its element's atoms, and its marks are the means around their 10% and 90% points. Its count includes its share of the bonds, so a formally empty shell has one too.", "What a shell has below the lowest energy that is counted, as in the 2s bands of N, O and F, is left out, so its count can be short.", "Energies are from the valence-band top, and states are counted down to −12 eV, or −17 for Ge 4s. A shell may have gaps between its marks, so its centre is a mean and needn't be a level. Weight in a distant band can pull a mark far out, and the centre too.", "The shares of the highest filled and the lowest empty state are means over any states that are degenerate with them. Those within 0.3 eV can differ, since a flatter band nearby can outweigh that state.", "The remaining notes are on the crystal's structure and ground state.", "r²SCAN puts Cu's and Ag's filled d levels too high, so such a compound's gap is typically 0.8 to 1.5 eV too narrow, and can close."], "caution": "Some of these results are doubtful; see the notes after them.", "values": {"filled_shells": {"Ag 4d": {"electrons_per_atom": 9.8, "centre_eV": -2.68, "lower_mark_eV": -4.4, "upper_mark_eV": -1.2}, "Ge 4s": {"electrons_per_atom": 0.5, "centre_eV": -8.24, "lower_mark_eV": -9.0, "upper_mark_eV": -5.5}, "Ge 4p": {"electrons_per_atom": 1.0, "centre_eV": -5.27, "lower_mark_eV": -6.5, "upper_mark_eV": -2.1}, "O 2p": {"electrons_per_atom": 5.0, "centre_eV": -3.8, "lower_mark_eV": -6.5, "upper_mark_eV": -1.0}}, "shares_within_0.3_eV_of_the_valence_band_top_percent": {"Ag 4d": 52, "O 2p": 42, "Ge 4p": 1, "the rest": 5}, "shares_within_0.3_eV_of_the_conduction_band_bottom_percent": {"Ag 4d": 26, "O 2p": 17, "Ge 4s": 4, "Ge 4p": 1, "the rest": 53}, "shares_of_the_highest_filled_state_percent": {"Ag 4d": 49, "O 2p": 47, "the rest": 3}, "shares_of_the_lowest_empty_state_percent": {"Ag 4d": 30, "O 2p": 14, "Ge 4s": 4, "Ge 4p": 1, "the rest": 51}}, "structure": {"cell": {"a": 5.397, "b": 10.104, "c": 15.996, "beta": 89.58}, "sites": [["Ag", "2a", 0.1785, 0, 0.4241], ["Ag", "2a", 0.2716, 0.8096, 0.5844], ["Ag", "2a", 0.2798, 0.5068, 0.178], ["Ag", "2a", 0.2787, 0.0493, 0.2055], ["Ag", "2a", 0.2582, 0.3035, 0.8479], ["Ag", "2a", 0.2795, 0.0194, 0.9234], ["Ag", "2a", 0.2974, 0.8484, 0.0734], ["Ag", "2a", 0.2802, 0.0207, 0.6958], ["Ag", "2a", 0.3023, 0.2921, 0.0511], ["Ag", "2a", 0.2981, 0.3018, 0.3123], ["Ag", "2a", 0.2982, 0.2495, 0.5143], ["Ag", "2a", 0.3089, 0.5159, 0.6735], ["Ge", "2a", 0.2234, 0.7596, 0.8045], ["Ge", "2a", 0.2294, 0.5756, 0.9702], ["Ge", "2a", 0.2446, 0.5551, 0.4351], ["Ge", "2a", 0.289, 0.772, 0.2957], ["O", "2a", 0.0825, 0.8715, 0.2412], ["O", "2a", 0.0907, 0.677, 0.8917], ["O", "2a", 0.107, 0.6891, 0.7137], ["O", "2a", 0.1165, 0.6455, 0.3494], ["O", "2a", 0.1221, 0.6177, 0.528], ["O", "2a", 0.1118, 0.4155, 0.9554], ["O", "2a", 0.1348, 0.6399, 0.0662], ["O", "2a", 0.1286, 0.9262, 0.8119], ["O", "2a", 0.1431, 0.3902, 0.4236], ["O", "2a", 0.4308, 0.0596, 0.5683], ["O", "2a", 0.447, 0.8631, 0.3742], ["O", "2a", 0.4455, 0.0708, 0.0427], ["O", "2a", 0.4497, 0.2494, 0.1895], ["O", "2a", 0.5008, 0.6879, 0.2311]], "relaxed_in": "r²SCAN", "starting_structure": "a calculated one from the Materials Project"}, "ground_state": {"method": "r²SCAN", "program": "our DFT code", "energy_above_hull_meV_per_atom": 17, "magnetic_order": "none"}, "notes_on_the_results": {"notes": ["The rest of the states lies in shells that aren't named, such as most elements' outer s, or in no orbital, as between the atoms. At the conduction-band bottom it is so large that the named shells are a poor description. Most metals' empty p shells aren't projected on, so their neighbours' counts and shares take in part of that weight."]}, "run_times": {"this_property": ["Our DFT code, r²SCAN single point with density of states (60 atoms, 54 k-points, 264-point k-mesh for the density of states): 19 min on 16 vCPUs (AMD EPYC)."]}}